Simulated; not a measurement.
{"formula": "Y2FeC4", "space_group": "Ibam", "property": "magnetic ground state among collinear orders", "method": {"name": "r²SCAN", "program": "dft", "known_error": "On metals of V to Ni other than oxides and halides in our tests, it told rightly whether a magnet has a net moment or is an antiferromagnet in 82 of 96, made strong magnets' net moments 14% too large on average, and gave moments to 13 of 22 that have no magnetic order."}, "notes": ["The moments are spins alone, and a site's is that within a sphere whose radius is about 0.4 of its atom's shortest bond.", "r²SCAN puts the magnetic metals Cr, Fe and Co too low in energy beside many of their compounds, so one that has been made can seem unstable, most of all where that element is among its competing phases."], "caution": "Some of these results are doubtful; see the notes after them.", "values": {"magnetic_order": "antiferromagnetic", "kind_of_order_is_decided_in_this_method": true, "net_moment_μB_per_formula_unit": 0.0, "site_moments_μB": {"Fe": [0.51, -0.51]}, "list_of_orders": [{"order": "the ground state's order (spins opposed in none of the Fe–Fe pairs at 2.50 Å and half at 6.10 Å)", "energy_meV_per_magnetic_atom": -2.7}, {"order": "spins opposed in half of the Fe–Fe pairs at 2.50 Å and half at 6.10 Å (0.3 μB on Fe)", "energy_meV_per_magnetic_atom": -0.6}, {"order": "no moments", "energy_meV_per_magnetic_atom": 0}]}, "structure": {"cell": {"a": 7.451, "b": 9.663, "c": 5.008}, "sites": [["Y", "8j", 0.1579, 0.356, 0], ["Fe", "4a", 0, 0, 0.25], ["C", "8j", 0.1638, 0.6286, 0], ["C", "8j", 0.1648, 0.0777, 0]], "relaxed_in": "r²SCAN", "starting_structure": "a calculated one from the Materials Project"}, "ground_state": {"method": "r²SCAN", "program": "dft", "energy_above_hull_meV_per_atom": 6}, "notes_on_the_results": {"notes": ["By their coarse meshes of k-points, the list's energies can be several meV off.", "Spins are parallel out to 5.01 Å, and opposed in half of the Fe–Fe pairs at 6.10 Å and in half at 6.60 Å. The spins form alternating (110) layers, 5.9 Å apart. DFT often gives a metal weak moments that the real one lacks, so this one's may not be real.", "This is the lowest state found from 14 collinear starts. The list's distances and energies, per Fe, are from rougher runs with fewer k-points, on the structure relaxed from parallel spins. With the two compared states relaxed and with the full k-points, this state lies 5.5 meV per Fe below the state without moments."]}}